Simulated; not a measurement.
{"formula": "VO2", "space_group": "Pbca", "property": "band gap and magnetic moments under pressure", "method": {"name": "r²SCAN+U (U = 1 eV on V), from cells of slightly less and more volume with the shape and atoms relaxed, at 0 K", "program": "dft", "known_error": "In our tests of r²SCAN on nine mostly stiff crystals without moments, the gap's dE/d ln V was on average 1.0 eV from the measured one and its dE/dP 7 meV per GPa, though a soft crystal's error per GPa can be many times that, and those tests say nothing of a magnet's slopes."}, "notes": ["The remaining notes are on the crystal's structure and ground state.", "A real form can lie above another if it is made at high pressure or temperature. DFT can also misrank two forms, as r²SCAN puts rutile above anatase, and hcp Co above bcc.", "r²SCAN+U can choose the wrong magnetic order, or give one to a crystal that really has none.", "A U can give moments to a compound with one d electron that really has none, as it does the metal SrVO₃, and VO₂, whose ions really pair."], "values": {"gap_slope_with_pressure_meV_per_GPa": -17.5, "gap_slope_with_log_volume_eV": 3.74, "least_direct_gap_slope_with_log_volume_eV": 3.74, "log_moment_slope_with_log_volume": 0.62, "hydrostatic_bulk_modulus_GPa": 214}, "measured": ["Measured on VO2 (monoclinic M1, P21/c): bulk modulus 213 GPa (300 K, high-pressure powder XRD).", "Measured on VO2 (monoclinic M1, P21/c): bulk modulus 194 GPa (single crystal, 300 K, single-crystal XRD equation of state)."], "structure": {"cell": {"a": 5.109, "b": 9.061, "c": 5.32}, "sites": [["V", "8c", 0.1469, 0.129, 0.0916], ["O", "8c", 0.0299, 0.7267, 0.1196], ["O", "8c", 0.1925, 0.5071, 0.3641]], "relaxed_in": "r²SCAN+U (U = 1 eV on V)", "starting_structure": "a calculated one from the Materials Project"}, "ground_state": {"method": "r²SCAN+U", "program": "dft", "energy_above_hull_meV_per_atom": 6, "band_gap_eV": 0.36, "magnetic_order": "ferromagnetic"}, "notes_on_the_results": {"notes": ["With 1% less and more volume (steps of 0.01 in ln V), and the shape and atoms relaxed, in the same magnetic order, the pressure changes by +2.19 and −2.08 GPa, which is a bulk modulus of 214 GPa. Each 1% of volume changes a by 0.43%, b by 0.27% and c by 0.31%.", "The r²SCAN+U gap changes by −37 meV when squeezed and by +37 meV when stretched, so dE/d ln V is 3.74 eV and dE/dP is −17.5 meV per GPa.", "The gap stays direct, so the least direct gap has nearly the same slope.", "The integral of the spin density's size, which is 0.43 μB per atom, changes by −0.62% when squeezed and by +0.63% when stretched, so d ln m/d ln V is 0.62. The net moment doesn't change.", "The remaining notes are on the crystal's structure and ground state.", "The crystal lies 6 meV per atom above another structure of this formula, one from our own calculations in space group P2_1/c.", "The gap depends on the magnetic order: on the k-points of the final runs in r²SCAN+U, an order with opposed spins at +15.6 meV per V has a gap about 0.6 eV wider than the given order's."]}, "run_times": {"this_property": ["r²SCAN+U relaxation in a fixed cell, 6 runs (24 atoms, 150 k-points, spin-polarised): from 17 s (1 step) to 43 s (6 steps) on 16 vCPUs (AMD EPYC), summing to 3.1 min.", "r²SCAN+U single point with band energies, 3 runs (24 atoms, 150 k-points, bands at 36 k-points, spin-polarised): 17 to 25 s each on 16 vCPUs (AMD EPYC), summing to 64 s.", "Together these used 67 vCPU-minutes."]}}